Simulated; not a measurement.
{"formula": "LiCa2Ge3", "space_group": "Pnnm", "property": "plasma frequency and Fermi velocity", "method": {"name": "r²SCAN", "program": "The DFT code and BoltzTraP2 26.3.1", "known_error": "In our tests on 28 metals, its plasma frequencies missed the measured ones by 13% in the median and were mostly too high, most of all in the magnets Fe and FeSn, at 1.7 and 2.6 times the measured."}, "notes": ["BoltzTraP2 interpolated the bands from 495 irreducible k-points. The sums over the Fermi surface are at 300 K, without spin–orbit coupling. The plasma frequency is Drude's, unscreened. All electrons are taken to have one mean free path λ, which isn't calculated. Correlations that make electrons heavier are left out."], "caution": "The crystal's structure or ground state is in some doubt; see the notes after the results.", "structure": {"cell": {"a": 10.7, "b": 11.352, "c": 4.41}, "sites": [["Li", "4g", 0.1379, 0.2178, 0], ["Ca", "4g", 0.1782, 0.9287, 0], ["Ca", "4g", 0.4472, 0.1478, 0], ["Ge", "4g", 0.1107, 0.4555, 0], ["Ge", "4g", 0.2438, 0.6412, 0], ["Ge", "4g", 0.4715, 0.6043, 0]], "relaxed_in": "r²SCAN", "starting_structure": "a measured one from the Crystallography Open Database"}, "values": {"plasma_frequency_eV": 2.65, "rms_fermi_velocity_1e5_m_per_s": 6.06, "resistivity_times_mean_free_path_1e-16_ohm_m2": 42.7, "lowest_plasma_frequency_eV": 0.68, "highest_plasma_frequency_eV": 4.08, "resistivity_times_mean_free_path_along_best_axis_1e-16_ohm_m2": 18.1, "resistivity_times_mean_free_path_along_worst_axis_1e-16_ohm_m2": 639}, "ground_state": {"method": "r²SCAN", "program": "dft", "energy_above_hull_meV_per_atom": 0, "magnetic_order": "none"}, "notes_on_the_results": {"notes": ["The plasma frequency is 4.08 eV along c, 1.97 along a and 0.68 along b, with a root mean square of 2.65. On their own k-mesh, these sums have 0.16 states per eV and atom at the Fermi level.", "The resistivity times λ is 18.1 × 10⁻¹⁶ Ω m² along c, 74.6 along a and 639 along b, with a harmonic mean of 42.7.", "The remaining notes are on the crystal's structure and ground state.", "Learned potentials relaxed some other structures of this formula and put them higher, and DFT didn't calculate them, so one may still be lower."]}, "run_times": {"this_property": ["r²SCAN single point with band energies, 7 runs (24 atoms, 84 k-points): from 20 s (bands at 36 k-points) to 76 s (bands at 320 k-points) on 16 vCPUs (AMD EPYC), summing to 6.1 min.", "BoltzTraP2, band interpolation and Boltzmann transport, 4 runs (24 atoms, 6 bands): from 3 s (36 irreducible k-points) to 4 s (495 irreducible k-points) on 4 vCPUs (AMD EPYC), summing to 13 s.", "Together these used 98 vCPU-minutes."]}}